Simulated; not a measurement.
{"formula": "Al2AmCl8", "space_group": "P2/c", "property": "electric field gradients and quadrupole couplings", "method": {"name": "r²SCAN+rVV10", "program": "dft", "known_error": "In our tests on 74 crystals, none a known magnet or with a U, 83 quadrupole couplings lay typically 10% from the measured ones, but small ones can be far off, and in four salts with nearly degenerate d orbitals Fe's Mössbauer splittings were mostly 1.6 to 3 times too large."}, "notes": ["The gradients are for atoms at rest. Vzz is the tensor's principal value of largest size. A coupling is the size of eQVzz/h, for the isotope's tabulated quadrupole moment Q (Stone, IAEA, INDC(NDS)-0833, 2021). A site's number counts its element's sites in the structure's order.", "Spin–orbit coupling is left out, which can move the gradients at and beside Am. In our tests it moved some heavy elements' by next to nothing, and Bi's in Bi₂Se₃ by over half.", "The gradients are those of the magnetic state, whose order, uneven filling of the orbitals or slight distortion can give a site a gradient or an asymmetry that the structure's symmetry forbids. Where it makes a site's atoms differ, the largest is given. An NQR line leaves out the hyperfine field of that order, which would split it.", "The remaining notes are on the crystal's structure and ground state.", "Nearly all the compounds of Am from which the hull is built are copies of like elements' compounds, so a missing competing phase is likelier than usual.", "In our tests against measurement, r²SCAN bound trivalent americium too weakly, by about 0.8 eV for each Am atom, and tetravalent by 0.4. So it can make americium divalent where it really isn't.", "r²SCAN puts the filled 5f levels of americium too high and the empty ones too low, so the real gap may be much wider than r²SCAN's, as it was by 1.5 to 2 eV in our tests of three dioxides.", "With spin–orbit coupling a gap in r²SCAN+rVV10 is usually too narrow, so it needn't be nearer the real one than the gap without.", "r²SCAN+rVV10 can choose the wrong magnetic order, or give one to a crystal that really has none."], "caution": "The crystal's structure or ground state is in some doubt; see the notes after the results.", "structure": {"cell": {"a": 6.673, "b": 6.924, "c": 12.782, "beta": 92.19}, "sites": [["Al", "4g", 0.1809, 0.2448, 0.4135], ["Am", "2e", 0, 0.6695, 0.25], ["Cl", "4g", 0.1248, 0.3306, 0.1184], ["Cl", "4g", 0.2648, 0.0065, 0.8271], ["Cl", "4g", 0.233, 0.1727, 0.5757], ["Cl", "4g", 0.3515, 0.4928, 0.3678]], "relaxed_in": "r²SCAN+rVV10", "starting_structure": "a guess, made by putting other elements into another crystal's structure, with its cell estimated from like compounds, by learned potentials and a fit to DFT's volumes"}, "values": {"sites": {"Al": {"Vzz_1e21_V_per_m2": -0.56, "asymmetry": 0.43, "isotope": "27Al", "quadrupole_coupling_size_MHz": 2.0, "highest_NQR_line_MHz": 0.579}, "Am": {"Vzz_1e21_V_per_m2": null}, "Cl1": {"Vzz_1e21_V_per_m2": 10.3, "asymmetry": 0.44, "Vzz_axis": "towards a neighbouring Al", "isotope": "35Cl", "quadrupole_coupling_size_MHz": 20.3, "highest_NQR_line_MHz": 10.5}, "Cl2": {"Vzz_1e21_V_per_m2": 12.6, "asymmetry": 0.34, "Vzz_axis": "towards a neighbouring Al", "isotope": "35Cl", "quadrupole_coupling_size_MHz": 25.0, "highest_NQR_line_MHz": 12.7}, "Cl3": {"Vzz_1e21_V_per_m2": 12.0, "asymmetry": 0.26, "Vzz_axis": "towards a neighbouring Al", "isotope": "35Cl", "quadrupole_coupling_size_MHz": 23.7, "highest_NQR_line_MHz": 12.0}, "Cl4": {"Vzz_1e21_V_per_m2": 10.8, "asymmetry": 0.5, "Vzz_axis": "towards a neighbouring Al", "isotope": "35Cl", "quadrupole_coupling_size_MHz": 21.3, "highest_NQR_line_MHz": 11.1}}}, "ground_state": {"method": "r²SCAN+rVV10", "program": "dft", "energy_above_hull_meV_per_atom": 1, "magnetic_order": "ferromagnetic", "kind_of_order_is_decided_in_this_method": false}, "notes_on_the_results": {"notes": ["In 10²¹ V/m², Vzz comes out as −5.4 (asymmetry 0.61) at Am. That isn't given as a value, since the f shell may be partly filled, and this calculation can't be relied on for which of its orbitals are filled.", "By Löwdin's projections, Cl2's p orbital along the axis of Vzz holds 1.67 electrons, and the two across it 1.88 each on average; Cl3's p orbital along the axis of Vzz holds 1.67 electrons, and the two across it 1.88 each on average; Cl4's p orbital along the axis of Vzz holds 1.69 electrons, and the two across it 1.87 each on average. These counts move charge from anions to cations, so they compare only between sites with like neighbours, and to about 0.03 electron. In our tests such counts followed large changes of a gradient, but not always those of about 10%.", "The remaining notes are on the crystal's structure and ground state.", "The magnetic order is undecided, since the lowest states are too close to rank with confidence.", "The gap depends on the order: in r²SCAN+rVV10 and on the same k-points, another state, with opposed spins and no net moment, has a gap that is 0.09 eV wider."]}, "run_times": {"this_property": ["r²SCAN+rVV10 single point with electric field gradients (22 atoms, 64 k-points, spin-polarised): 70 s on 16 vCPUs (Intel Xeon).", "r²SCAN+rVV10 single point (22 atoms, 64 k-points, spin-polarised): 75 s on 16 vCPUs (Intel Xeon).", "Together these used 39 vCPU-minutes."]}}